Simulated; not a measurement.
{"formula": "MgRuSn4", "space_group": "I4/mcm", "property": "Bader charges", "method": {"name": "r²SCAN, with Bader's analysis of the density", "program": "our DFT code", "known_error": "In our tests on over 100 crystals, our DFT code's and VASP's mean charges of an element differed by 0.01 e in the median, and by about 0.3 e at most, in perchlorates, where our DFT code's match a calculation with all the electrons."}, "notes": ["A Bader charge is not an oxidation state: in a salt it's usually smaller, and in an alloy it also counts how the atoms share the space.", "Our own script averages the atoms' charges, and gives any maximum of the density on a bond between two like atoms of a non-metal or metalloid to those atoms.", "Electrons between the atoms, as in an electride, count as an atom's unless the density has a maximum there.", "The values leave out spin–orbit coupling."], "values": {"mean_charges_e": {"Mg": 1.58, "Ru": -1.09, "Sn": -0.12}, "mean_basin_volumes_Å3": {"Mg": 6.2, "Ru": 21.8, "Sn": 25.4}}, "structure": {"cell": {"a": 6.779, "c": 11.3}, "sites": [["Mg", "4c", 0, 0, 0], ["Ru", "4a", 0, 0, 0.25], ["Sn", "16l", 0.1546, 0.6546, 0.1398]], "relaxed_in": "r²SCAN", "starting_structure": "a measured one from the Crystallography Open Database"}, "ground_state": {"method": "r²SCAN", "program": "our DFT code", "energy_above_hull_meV_per_atom": 0, "magnetic_order": "none"}, "run_times": {"this_property": ["Our DFT code, r²SCAN single point with Bader charges (12 atoms, 432 k-points): 20 s on 4 vCPUs (AMD EPYC)."]}}